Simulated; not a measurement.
{"formula": "AgZnF5", "space_group": "P-1", "property": "refractive index and optical absorption", "method": {"name": "r²SCAN by independent particles, moved to HSE06's gap, without excitons, local fields, phonons or spin–orbit coupling", "program": "dft", "known_error": "In our tests on 54 crystals with direct gaps over 1.2 eV, it missed the refractive index measured below the gap by 3% on average, while Abbe numbers were about a quarter too high, and absorption near the edge was often only half the measured."}, "notes": ["The onsets share the error of HSE06's gap. In our one test on a compound with trivalent Cu, Ag or Au, the mixed-valent AgO, HSE06's gap was a few tenths of an eV narrower than the measured one, though it often overstates other metals' gaps between d levels.", "Coordinates of k are in the reciprocal axes of the conventional cell."], "caution": "Some of these results are doubtful; see the notes after them.", "structure": {"cell": {"a": 4.938, "b": 5.508, "c": 7.751, "alpha": 106.12, "beta": 96.92, "gamma": 106.18}, "sites": [["Ag", "1a", 0, 0, 0], ["Ag", "1g", 0, 0.5, 0.5], ["Zn", "2i", 0.4619, 0.2866, 0.7805], ["F", "2i", 0.1411, 0.9766, 0.7017], ["F", "2i", 0.2227, 0.5086, 0.7252], ["F", "2i", 0.307, 0.9038, 0.1156], ["F", "2i", 0.2788, 0.3635, 0.0364], ["F", "2i", 0.3525, 0.6646, 0.4246]], "relaxed_in": "r²SCAN", "starting_structure": "a calculated one from the Materials Project"}, "values": {"refractive_index_at_long_wavelengths": 2.2, "electronic_permittivity": 4.82, "refractive_index_at_589_nm": 2.49, "refractive_index_at_589_nm_by_polarisation": {"at 51° from b": 1.65, "at 42° from c": 2.37, "at 28° from a": 3.21}, "birefringence_at_long_wavelengths": 0.805, "birefringence_at_589_nm": 1.564, "abbe_number": null, "onset_of_direct_absorption_at_1_per_μm_eV": 1.65, "onset_above_band_gap_eV": 0.23, "onset_of_direct_absorption_at_10_per_μm_eV": 1.76, "direct_absorption_at_589_nm_per_μm": 13, "efficiency_of_an_ideal_solar_cell_0.5_μm_thick_by_direct_absorption_percent": 24.7}, "ground_state": {"method": "r²SCAN", "program": "dft", "energy_above_hull_meV_per_atom": 67, "magnetic_order": "none"}, "notes_on_the_results": {"notes": ["Every transition is moved up by 1.13 eV, which makes the least direct gap 1.65 eV, as in HSE06. The band gap in HSE06 is 1.43 eV, and without phonons nothing is absorbed between the two.", "The transition across r²SCAN's least direct gap, at a point near k = (0.23, −0.49, 0.5), is weak: its Kane energy 2|p|²/m is 0.07 eV, as a mean over polarisations. No transition at that point up to 3.0 eV higher has a mean Kane energy of 1 eV.", "Some polarisation reaches 1 per μm at 1.65 eV, and at 1.75 eV all of them do, a spread of 0.10 eV. The first polarisation lies at 61° from a and the last at 38° from c, 86° apart.", "Up to 9 eV, the mean ε₂, smoothed, has peaks of 6.5 at 2.6 eV, 2.9 at 5.2 eV and 0.97 at 7.3 eV.", "Light of 589 nm lies above the direct gap, so the index there is the real part of a complex one, which we haven't tested and which can change fast with the wavelength. The mean index rises by 0.1429 from 656 to 486 nm, for an Abbe number of 10.5, which doesn't count, since the crystal absorbs at or near those wavelengths.", "Sunlight (AM1.5G) offers 31.7 mA/cm² above the band gap of 1.43 eV, of which a film 500 nm thick on a mirror, with no reflection at its front, absorbs 23.9 by direct transitions. With only the radiative loss of a perfect absorber with that gap, a film's efficiency would be 24.7%. That is as uncertain as the absorption near the edge.", "The shift exceeds the gap that it corrects, so the strength of the absorption near the edge is uncertain.", "In hindsight, the test on AgO probably shows no error of HSE06's.", "The remaining notes are on the crystal's structure and ground state.", "The crystal's relaxation moved far from the starting structure.", "In r²SCAN, a gap as narrow as this crystal's is often half the real one, or less."]}, "run_times": {"this_property": ["HSE06 single point with band energies (14 atoms, 90 k-points, bands at 8 k-points): 45 s on 16 vCPUs (AMD EPYC).", "r²SCAN single point with independent-particle optics, 2 runs (14 atoms, 196 k-points): 19 s (1 k-point for the optics, 19 empty bands) and 2.5 min (42 empty bands) on 16 vCPUs (AMD EPYC).", "Together these used 57 vCPU-minutes."]}}